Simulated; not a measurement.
{"formula": "Li2BaMnV2O8", "space_group": "P-3", "property": "lattice thermal conductivity", "of": {"temperature_K": 600}, "method": {"name": "the phonons' Boltzmann equation with three-phonon, four-phonon and isotope scattering but none by spins, and wave-like tunnelling between branches, on forces from r²SCAN+U", "program": "The DFT code, phono3py 4.13 and FourPhonon 1.3, with our own scripts for the force constants", "known_error": "In our test of r²SCAN near 300 K on 7 crystals with such strongly damped phonons, it was typically a factor of 1.4 from the measured value, and mostly too low. None of those was a metal or a magnet, or held hydrogen."}, "notes": ["The conductivity is a mean over directions, for the perfect lattice as it is at 0 K, whether or not that survives to this temperature.", "The force constants were fitted to the forces in 50 randomly displaced supercells, with Born charges found by perturbation theory with PBEsol+U, on the crystal as relaxed in that, with a U of 3.9 eV on Mn and 2.4 eV on V.", "The strongest bonds set the cubic forces' share, which says little of a loosely held atom.", "The carriers' medians are weighted by the heat that each mode carries, and that of the free path needn't be the product of the other two. These medians follow whichever modes still carry the heat, so more scattering can raise them.", "Branches are counted from the lowest at each wavevector.", "The phonons' mesh has 567 wavevectors, and a listed mode's share of the heat is that of all its equivalent wavevectors together. The modes nearest Γ also stand for the longer waves that the mesh misses, so their shares, and those of the lowest frequencies, depend on the mesh. The four-phonon rates are sampled at random, so the lifetime and share of a mode that is scattered mostly that way can be far off.", "Tunnelling between branches is in the conductivity, and is left out of the shares of the heat and of the medians.", "An element's sites are numbered in the order in which the structure lists them.", "The heat capacity and the diffusivity too are the vibrations' alone.", "Wavevectors q are in the reciprocal axes of the conventional cell.", "The remaining notes are on the crystal's structure and ground state.", "In our tests on oxides of divalent Mn or Ni, the gap in r²SCAN with a U was mostly too narrow, by up to 1.8 eV.", "r²SCAN+U can choose the wrong magnetic order, or give one to a crystal that really has none."], "caution": "Some of these results are doubtful; see the notes after them.", "values": {"conductivity_W_per_m_K": 1.8, "conductivity_by_axis_W_per_m_K": {"a": 1.9, "b": 1.9, "c": 1.6}, "isotopically_pure_conductivity_W_per_m_K": 1.8, "conductivity_in_100_nm_grains_W_per_m_K": 1.6, "conductivity_by_axis_within_one_100_nm_grain_W_per_m_K": {"a": 1.6, "b": 1.6, "c": 1.4}, "frequency_below_which_heat_is_carried_in_100_nm_grains_cm-1": {"50%": 64, "90%": 354}, "percent_of_heat_by_the_lowest_three_branches_in_100_nm_grains": 62, "lattice_thermal_diffusivity_mm2_per_s": 0.59, "isochoric_heat_capacity_MJ_per_m3_K": 3.04, "heat_carriers": {"median_free_path_nm": 9.7, "median_speed_km_per_s": 2.8, "median_lifetime_ps": 3.3, "percent_of_heat_capacity_that_carries_half_the_heat": 0.48}, "frequency_below_which_heat_is_carried_cm-1": {"50%": 56, "90%": 328}, "percent_of_heat_by_frequency_cm-1": {"0 to 50": 46, "50 to 100": 23, "100 to 150": 10, "150 to 200": 5, "200 to 250": 2, "250 to 300": 2, "300 to 350": 3, "350 to 400": 3, "400 to 450": 1, "450 to 500": 1, "over 500": 5}, "percent_of_heat_by_branch": {"1": 19, "2": 25, "3": 24, "4": 2, "5": 3, "6": 2, "7 to 42": 24}, "modes_that_carry_the_most_heat": [{"branch": 3, "at": "q = (1/9, 0, 0)", "equivalent_wavevectors": 6, "frequency_cm-1": 46, "speed_km_per_s": 5.3, "lifetime_ps": 8.3, "percent_of_heat": 8.5}, {"branch": 2, "at": "q = (1/9, 0, 0)", "equivalent_wavevectors": 6, "frequency_cm-1": 28, "speed_km_per_s": 3.4, "lifetime_ps": 15, "percent_of_heat": 6.4}, {"branch": 3, "at": "q = (0, 0, 1/7)", "equivalent_wavevectors": 2, "frequency_cm-1": 37, "speed_km_per_s": 5.5, "lifetime_ps": 16, "percent_of_heat": 5.1}, {"branch": 1, "at": "q = (1/9, 0, 0)", "equivalent_wavevectors": 6, "frequency_cm-1": 25, "speed_km_per_s": 3.0, "lifetime_ps": 14, "percent_of_heat": 4.8}, {"branch": 2, "at": "q = (0, 1/9, 1/7)", "equivalent_wavevectors": 6, "frequency_cm-1": 34, "speed_km_per_s": 3.1, "lifetime_ps": 10, "percent_of_heat": 3.0}, {"branch": 2, "at": "q = (1/9, 0, 1/7)", "equivalent_wavevectors": 6, "frequency_cm-1": 34, "speed_km_per_s": 3.1, "lifetime_ps": 9.9, "percent_of_heat": 3.0}, {"branch": 3, "at": "q = (1/9, 0, 1/7)", "equivalent_wavevectors": 6, "frequency_cm-1": 57, "speed_km_per_s": 4.7, "lifetime_ps": 3.6, "percent_of_heat": 2.4}, {"branch": 1, "at": "q = (1/9, 0, 1/7)", "equivalent_wavevectors": 6, "frequency_cm-1": 33, "speed_km_per_s": 3.1, "lifetime_ps": 8.0, "percent_of_heat": 2.3}], "heat_capacity_weighted_anharmonic_linewidth_percent_of_frequency": 5.6, "that_linewidth_without_four_phonon_scattering_percent": 3.5, "cubic_forces_at_classical_thermal_displacements_percent_of_harmonic": 23, "four_phonon_percent_of_heat_carrying_phonons_scattering": 15, "tunnelling_percent_of_conductivity": 28}, "structure": {"cell": {"a": 5.264, "c": 7.277}, "sites": [["Li", "2d", "1/3", "2/3", 0.261], ["Ba", "1a", 0, 0, 0], ["Mn", "1b", 0, 0, 0.5], ["V", "2d", "1/3", "2/3", 0.7528], ["O", "2d", "1/3", "2/3", 0.9855], ["O", "6g", 0.0353, 0.3397, 0.6847]], "relaxed_in": "r²SCAN+U (U = 1.7 eV on Mn and 1 eV on V)", "starting_structure": "a measured one from the Crystallography Open Database"}, "ground_state": {"method": "r²SCAN+U", "program": "dft", "energy_above_hull_meV_per_atom": 0, "magnetic_order": "antiferromagnetic", "kind_of_order_is_decided_in_this_method": false}, "notes_on_the_results": {"notes": ["The forces are those of the antiferromagnetic state that was calculated, at 0 K. Its spins then have less symmetry than the crystal, so the fit averages the force constants over their domains, and misses the harmonic forces by 0.4%. Heat that the spins carry is left out, and so is their scattering of phonons. That scattering would lower the lattice's part, above all where the spins are disordered. In our test at 300 K, MnF₂, MnO and MnTe, and NiO and Fe₂O₃ with a U, came out at 0.7 to 1.4 times their measured conductivities, but Cr₂O₃ at 3.4 times.", "The conductivity would be 16% higher without four-phonon scattering, and unchanged in the relaxation-time approximation.", "Our own correction for the longest sound waves, which phono3py's mesh samples poorly, gives 12% of the conductivity.", "The grains' walls are taken to scatter every phonon. The conductivity in grains includes 0.50 W/(m K) of tunnelling, which was calculated again with the walls' scattering added to the modes' widths. The values by axis within one grain include tunnelling.", "Tunnelling isn't calculated again for the mean values without four-phonon scattering and with one isotope of each element, but is held at 0.50 W/(m K).", "By the fitted force constants, the lowest optical mode at Γ is 95 cm⁻¹, moving the atoms mostly perpendicular to c, with 65% of its kinetic energy on Ba, 16% on O (10% on O1) and 12% on Mn; and the lowest mode of the waves that double the cell, at A, is 54 cm⁻¹, moving the atoms mostly perpendicular to c, with 68% of its kinetic energy on Ba, 16% on O (13% on O2) and 14% on V. A mode can be low because its atoms are heavy, so these shares needn't show which atom is held most loosely.", "At 600 K its phonons are strongly damped. Heat then also shifts their frequencies, which is left out, and can change the value by a third or more.", "A separate calculation of its harmonic spectrum, by frozen waves, found no imaginary mode at its own wavevectors.", "The remaining notes are on the crystal's structure and ground state.", "The magnetic order is undecided, since the lowest states are too close to rank with confidence.", "The gap depends on the order: in r²SCAN+U and on the same k-points, another state, with a net moment of 5.0 μB per formula unit, has a gap that is 0.14 eV narrower."]}, "run_times": {"this_property": ["Drawing of randomly displaced supercells: 2 s on 4 vCPUs (AMD EPYC).", "r²SCAN+U single point, 30 runs (spin-polarised): from 21 s (140 atoms, 1 k-point) to 78 s (140 atoms, 6 k-points) on 16 vCPUs, summing to 19 min.", "r²SCAN+U single point, 23 runs (spin-polarised): from 35 s (112 atoms, 2 k-points) to 3.1 min (112 atoms, 2×2×2 k-mesh) on 4 vCPUs, summing to 37 min.", "r²SCAN+U single point (112 atoms, 3 k-points, spin-polarised): 4 s on one H100 GPU.", "PBEsol+U single point, 2 runs (28 atoms, spin-polarised): 9 s (36 k-points) and 27 s (120 k-points) on 16 vCPUs.", "PBEsol+U relaxation (28 atoms, 36 k-points, spin-polarised, 6 steps): 94 s on 4 vCPUs (Intel Xeon Platinum 8488C).", "PBEsol+U single point with band energies (28 atoms, 120 k-points, bands at 113 k-points, spin-polarised): 59 s on 16 vCPUs (AMD EPYC).", "PBEsol+U single point with band energies (28 atoms, 120 k-points, bands at 23 k-points, spin-polarised): 77 s on 4 vCPUs (Intel Xeon 6975P-C).", "PBEsol+U single point with band energies (28 atoms, 120 k-points, bands at 15 k-points, spin-polarised): 4 s on one H100 GPU.", "PBEsol+U DFPT permittivity and Born charges with their ground state (28 atoms, 45 k-points, 96-point k-mesh for the field's response in a reduced basis, spin-polarised): 5.8 min on 16 vCPUs (AMD EPYC).", "phono3py and FourPhonon, phonon Boltzmann transport with three-phonon scattering and randomly sampled four-phonon processes, after a fit of force constants to given forces (14 atoms, 567 three-phonon q-points): 2.8 min on 16 vCPUs (AMD EPYC).", "Together these used 10 vCPU-hours and 8 s of an H100."]}}